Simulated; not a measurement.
{"material": "amorphous SiO₂/largely crystalline HfO₂ with an oxide layer of 75% Pr and 25% Gd", "family": "dipole layers between amorphous silica and largely crystalline hafnia", "design": {"dopant": "Pr", "codopant": "Gd", "share": 25}, "added_cations_1e14_per_cm2": {"Gd": 1.81, "Pr": 5.44}, "method": "Learned potentials made this structure. NEP89 quenched the two films, and PET-MAD relaxed them, and then, with every mass set to 25 u, melted the middle of the stack at 5000 K, held it at 3200 K for 4.5 ps, cooled it to 1400 K in 9 ps and then to 100 K, and relaxed it. r²SCAN in VASP at 420 eV (PAW, Γ point, dipole correction) then relaxed it for up to 12 steps, towards 0.12 eV/Å. Atoms tagged 0 stayed where the potentials put them, and those tagged 2 moved as one body. A threshold shift is the vacuum step of a blank, which is the same stack with a layer of HfO₂, less this stack's. The learned potential is poor for open 4f shells, so it melted Y in place of Gd, and only the DFT relaxation tells the two apart. There Gd is trivalent, with its 4f electrons held in the core, so their levels are left out of the gap. The learned potential is poor for open 4f shells, so it melted La in place of Pr, and only the DFT relaxation tells the two apart. There Pr is trivalent, with its 4f electrons held in the core, so their levels are left out of the gap. Our DFT code has no PAW file of Eu, Gd or Yb with 4f in the core, so VASP calculated these cells. The undoped ones are our DFT code's.", "check_against_measurements": "This method missed its check: for six elements, differences between mean shifts were 0.32 V off, where 0.25 was allowed and predicting no change gives 0.44. That supports a large change's direction, and not its size. The other quantities are unchecked. Measured with Gd alone, in other stacks: about −0.35 V from a cap of unknown dose, though +0.11 V without the gate's silicon overlayer (Caraveo-Frescas et al., Applied Physics Letters, 2012). No measured shift was compared for Pr.", "limits": "There is no silicon channel, gate metal or fixed charge, and the layer was put at the interface by hand. The potentials have no explicit long-range electrostatics. PET-MAD's energies favour large dipoles more than r²SCAN's do, so it probably exaggerates differences between layers. The slab's free faces can set its gap. The melt's height is fixed by an assumed volume for each oxide, which the added thickness mostly repeats.", "note": "This is one small glass. Its step scatters from glass to glass by 0.6 to 1.2 V, depending on the layer, so only the mean of many is a prediction. A state's shares are of its weight inside VASP's PAW spheres, and another division would give other shares.", "caution": "Some of these results are doubtful; see the notes after them.", "zero_of_the_shifts": "The blank only adds HfO₂ to HfO₂, which should shift nothing, yet its vacuum step lies 0.26 ± 0.05 V from that of the stack with no layer, for an unknown cause. So the zero of these shifts is unsure by about that much, and those from the blank were mostly more negative than the measured ones.", "threshold_shift_of_all_cells_V": {"mean": -0.551, "standard_error": 0.065, "cells": 128, "mean_from_the_stack_with_no_layer": -0.287}, "r2SCAN": {"vacuum_step_hafnia_less_silica_eV": -0.836, "slab_gap_eV": 3.974, "highest_filled_state_shares": {"O": 0.87, "Si": 0.02, "Hf": 0.0, "Pr": 0.03, "Gd": 0.08}, "lowest_empty_state_shares": {"O": 0.13, "Si": 0.0, "Hf": 0.86, "Pr": 0.0, "Gd": 0.0}, "threshold_shift_V": -0.723, "largest_force_left_eV_per_angstrom": 0.205, "dopants": {"Gd": {"effective_coordination_number": 5.78, "oxygen_bond_angstrom": 2.34, "share_of_its_oxygens_on_Si": 0.6, "share_of_its_oxygens_on_Hf": 0.3}, "Pr": {"effective_coordination_number": 5.87, "oxygen_bond_angstrom": 2.447, "share_of_its_oxygens_on_Si": 0.63, "share_of_its_oxygens_on_Hf": 0.41}}, "Si_O_Si_bridges": 39, "oxygens_on_one_Si": 18, "O_O_bonds": 0}, "structure_from_the_learned_potentials": {"cell_angstrom": [10.5, 10.5, 29.0], "elements": "O O Si O O O O Si Si O O Si O O O Si O O Si Si Si O O Si O O O Si O O Si Si O O O O O Si Si O O O Si Si O O Si O O Si O O O O O O O O O Si O Si Si O O O O Si Si O O Si O Hf O Hf O Hf Hf O O Hf Hf O O O O Hf O O O O O O O Hf O Hf O Hf O Hf O O Hf O O Hf O O O Hf O Hf O O O O O Hf O O O Hf O O O O Hf Hf O Hf Hf Hf O O O Hf O O O O O Hf O O Pr Pr O O O O Gd Pr O O Pr O Pr O O Pr Gd O", "tags": "01110100010100111001001000001100110001001010111011101010000110101111011111221112112122221122211211111212211122222222111112111212122112122221122211111111111111111111", "positions_angstrom": [[2.293, 9.936, 7.03], [7.811, 0.459, 9.88], [8.293, 7.083, 11.56], [1.993, 7.298, 17.981], [10.026, 10.475, 7.235], [0.686, 4.194, 11.932], [7.614, 9.796, 5.926], [3.198, 8.731, 6.436], [0.568, 2.601, 8.503], [4.804, 3.997, 14.887], [9.346, 1.275, 5.138], [8.587, 2.28, 13.318], [1.461, 1.271, 8.511], [9.196, 4.045, 5.27], [9.16, 3.801, 13.603], [6.106, 6.24, 9.613], [8.956, 5.614, 11.654], [6.15, 9.936, 8.082], [1.002, 10.329, 7.929], [6.905, 7.792, 14.451], [3.392, 6.002, 7.312], [3.493, 7.612, 7.588], [5.279, 7.891, 14.501], [0.441, 7.893, 5.635], [5.853, 1.203, 6.12], [0.282, 7.858, 7.277], [1.754, 5.787, 7.378], [6.083, 5.442, 6.577], [5.735, 4.696, 10.17], [5.161, 0.497, 10.441], [0.398, 6.431, 8.087], [9.341, 2.633, 6.059], [4.553, 6.73, 9.922], [2.538, 2.268, 11.439], [2.081, 8.043, 5.363], [0.166, 2.857, 6.961], [4.703, 9.292, 5.954], [4.153, 5.117, 9.868], [6.062, 10.117, 6.465], [10.09, 9.16, 5.054], [3.224, 2.617, 16.516], [6.029, 2.026, 8.581], [1.789, 6.708, 16.457], [9.2, 10.286, 5.83], [0.874, 9.385, 9.281], [1.34, 3.702, 9.392], [0.418, 8.254, 10.423], [9.614, 5.577, 7.492], [9.422, 8.192, 11.126], [4.675, 2.615, 15.738], [9.755, 2.196, 9.404], [6.267, 6.156, 8.02], [7.12, 6.393, 15.293], [4.55, 5.86, 6.11], [10.176, 0.318, 11.329], [10.116, 6.56, 5.123], [7.469, 5.895, 5.804], [5.995, 3.833, 6.581], [8.076, 2.392, 7.039], [6.281, 0.566, 9.301], [7.6, 7.593, 12.924], [9.087, 5.544, 5.915], [9.101, 1.23, 10.558], [3.85, 4.76, 8.281], [1.408, 8.541, 11.636], [3.081, 4.73, 10.965], [7.247, 7.06, 10.331], [1.857, 3.641, 10.97], [6.465, 2.39, 7.063], [8.404, 2.187, 11.706], [0.497, 6.792, 9.643], [9.994, 4.949, 12.731], [6.407, 4.718, 20.214], [8.239, 0.763, 19.81], [4.712, 0.621, 21.936], [8.204, 1.883, 23.515], [2.525, 5.236, 16.513], [1.366, 6.261, 19.819], [2.855, 3.787, 18.142], [6.45, 3.034, 23.944], [4.82, 4.872, 18.023], [6.521, 8.623, 18.648], [9.95, 4.469, 22.413], [10.07, 3.138, 16.585], [4.712, 5.871, 21.931], [9.957, 0.593, 23.89], [1.201, 0.627, 21.932], [4.706, 7.131, 23.512], [4.038, 10.392, 12.685], [0.149, 7.046, 16.411], [9.96, 8.284, 23.942], [8.208, 8.599, 22.129], [4.709, 8.598, 22.124], [6.554, 1.961, 20.093], [8.197, 4.673, 18.216], [4.705, 1.883, 23.515], [1.444, 2.167, 18.535], [4.717, 6.133, 19.745], [8.102, 7.419, 17.995], [6.402, 3.363, 18.613], [1.043, 9.704, 18.442], [1.202, 1.884, 23.514], [3.107, 7.413, 20.105], [1.201, 3.351, 22.123], [1.204, 7.134, 23.509], [5.013, 10.069, 18.339], [9.919, 1.947, 20.046], [9.951, 3.378, 18.591], [6.461, 0.593, 23.887], [4.704, 3.345, 22.12], [2.954, 5.841, 23.875], [9.957, 9.721, 22.416], [8.2, 5.877, 21.932], [2.953, 4.464, 22.41], [8.202, 3.35, 22.125], [1.196, 5.874, 21.929], [8.121, 9.936, 18.186], [3.03, 4.792, 20.128], [4.828, 7.547, 18.012], [9.852, 8.611, 17.778], [4.325, 2.533, 19.044], [2.954, 8.281, 23.941], [2.986, 10.313, 20.117], [4.863, 0.841, 19.876], [9.8, 4.721, 20.31], [6.455, 5.842, 23.888], [6.506, 7.218, 20.05], [6.454, 8.283, 23.946], [3.152, 8.983, 18.376], [6.46, 9.717, 22.418], [8.212, 0.626, 21.934], [1.0, 0.633, 19.85], [8.311, 6.083, 19.717], [6.453, 4.468, 22.415], [9.958, 9.961, 16.274], [9.952, 3.035, 23.942], [2.954, 0.592, 23.883], [8.206, 7.131, 23.517], [2.953, 3.033, 23.94], [2.787, 7.44, 15.415], [9.853, 9.958, 20.318], [1.207, 8.601, 22.119], [9.951, 5.843, 23.885], [2.958, 9.717, 22.416], [7.603, 9.146, 14.999], [4.64, 1.257, 14.827], [5.144, 1.826, 12.608], [10.221, 9.487, 13.461], [2.947, 9.976, 16.69], [6.549, 9.914, 20.31], [8.161, 2.117, 18.22], [7.122, 2.078, 13.962], [4.679, 6.012, 15.837], [2.678, 10.495, 10.976], [1.031, 4.764, 18.483], [10.107, 7.229, 19.508], [9.135, 5.251, 15.786], [10.334, 6.013, 13.861], [7.862, 0.812, 16.031], [5.97, 2.511, 16.765], [9.496, 1.202, 14.121], [1.228, 1.072, 16.14], [3.643, 9.501, 14.656], [1.599, 10.286, 14.203]]}, "structure_after_r2SCAN": {"cell_angstrom": [10.5, 10.5, 29.0], "elements": "O O Si O O O O Si Si O O Si O O O Si O O Si Si Si O O Si O O O Si O O Si Si O O O O O Si Si O O O Si Si O O Si O O Si O O O O O O O O O Si O Si Si O O O O Si Si O O Si O Hf O Hf O Hf Hf O O Hf Hf O O O O Hf O O O O O O O Hf O Hf O Hf O Hf O O Hf O O Hf O O O Hf O Hf O O O O O Hf O O O Hf O O O O Hf Hf O Hf Hf Hf O O O Hf O O O O O Hf O O Pr Pr O O O O Gd Pr O O Pr O Pr O O Pr Gd O", "tags": "01110100010100111001001000001100110001001010111011101010000110101111011111221112112122221122211211111212211122222222111112111212122112122221122211111111111111111111", "positions_angstrom": [[2.293, 9.936, 7.03], [7.944, 0.408, 9.69], [8.16, 7.238, 11.458], [1.778, 7.399, 17.587], [10.026, 10.475, 7.235], [0.512, 4.336, 11.773], [7.614, 9.796, 5.926], [3.198, 8.731, 6.436], [0.568, 2.601, 8.503], [4.513, 3.896, 14.402], [9.346, 1.275, 5.138], [8.415, 2.39, 13.152], [1.461, 1.271, 8.511], [9.196, 4.045, 5.27], [9.009, 3.914, 13.408], [6.014, 6.347, 9.589], [8.721, 5.719, 11.468], [6.15, 9.936, 8.082], [1.002, 10.329, 7.929], [6.592, 7.828, 14.244], [3.392, 6.002, 7.312], [3.493, 7.612, 7.588], [4.991, 7.757, 13.969], [0.441, 7.893, 5.635], [5.853, 1.203, 6.12], [0.282, 7.858, 7.277], [1.754, 5.787, 7.378], [6.083, 5.442, 6.577], [5.651, 4.826, 10.238], [5.429, 0.561, 10.557], [0.398, 6.431, 8.087], [9.341, 2.633, 6.059], [4.455, 6.825, 9.823], [2.508, 2.509, 11.498], [2.081, 8.043, 5.363], [0.166, 2.857, 6.961], [4.703, 9.292, 5.954], [4.078, 5.217, 9.862], [6.062, 10.117, 6.465], [10.09, 9.16, 5.054], [2.988, 2.654, 16.143], [6.029, 2.026, 8.581], [1.524, 6.772, 16.088], [9.2, 10.286, 5.83], [0.859, 9.4, 9.304], [1.35, 3.737, 9.335], [0.362, 8.235, 10.398], [9.614, 5.577, 7.492], [9.32, 8.275, 10.977], [4.448, 2.603, 15.395], [9.772, 2.252, 9.403], [6.267, 6.156, 8.02], [6.834, 6.408, 15.026], [4.55, 5.86, 6.11], [10.103, 0.385, 11.341], [10.116, 6.56, 5.123], [7.469, 5.895, 5.804], [5.995, 3.833, 6.581], [8.076, 2.392, 7.039], [6.361, 0.567, 9.287], [7.599, 7.826, 12.867], [9.087, 5.544, 5.915], [9.06, 1.268, 10.486], [3.85, 4.76, 8.281], [1.225, 8.494, 11.703], [2.941, 4.961, 10.932], [7.053, 7.294, 10.3], [1.78, 3.817, 10.93], [6.465, 2.39, 7.063], [8.29, 2.248, 11.543], [0.483, 6.778, 9.643], [9.799, 5.086, 12.529], [6.183, 4.861, 19.794], [8.005, 0.877, 19.393], [4.483, 0.762, 21.495], [7.975, 2.024, 23.074], [2.252, 5.289, 16.128], [1.16, 6.388, 19.406], [2.616, 3.869, 17.758], [6.221, 3.175, 23.503], [4.576, 4.982, 17.612], [6.29, 8.732, 18.197], [9.721, 4.61, 21.972], [9.881, 3.252, 16.231], [4.482, 6.012, 21.489], [9.728, 0.734, 23.448], [0.971, 0.767, 21.49], [4.477, 7.272, 23.071], [3.831, 10.469, 12.437], [-0.121, 7.084, 16.107], [9.73, 8.425, 23.501], [7.978, 8.74, 21.688], [4.48, 8.739, 21.682], [6.318, 2.072, 19.67], [7.974, 4.776, 17.819], [4.476, 2.024, 23.074], [1.217, 2.274, 18.14], [4.483, 6.273, 19.312], [7.888, 7.511, 17.623], [6.171, 3.495, 18.234], [0.781, 9.833, 18.026], [0.972, 2.025, 23.073], [2.877, 7.54, 19.706], [0.972, 3.491, 21.681], [0.974, 7.275, 23.068], [4.796, 10.202, 17.896], [9.689, 2.041, 19.631], [9.734, 3.484, 18.22], [6.231, 0.734, 23.446], [4.474, 3.486, 21.679], [2.724, 5.982, 23.433], [9.728, 9.862, 21.974], [7.97, 6.018, 21.49], [2.723, 4.605, 21.969], [7.972, 3.49, 21.683], [0.966, 6.015, 21.488], [7.933, 10.034, 17.791], [2.809, 4.927, 19.706], [4.571, 7.689, 17.63], [9.611, 8.707, 17.44], [4.085, 2.657, 18.666], [2.725, 8.422, 23.499], [2.759, 10.436, 19.684], [4.637, 0.955, 19.443], [9.542, 4.83, 19.893], [6.225, 5.982, 23.447], [6.265, 7.348, 19.61], [6.225, 8.424, 23.504], [2.924, 9.099, 17.968], [6.23, 9.857, 21.977], [7.983, 0.767, 21.492], [0.772, 0.742, 19.43], [8.072, 6.203, 19.309], [6.223, 4.609, 21.973], [9.749, 9.875, 15.797], [9.722, 3.176, 23.501], [2.725, 0.733, 23.441], [7.976, 7.272, 23.075], [2.724, 3.174, 23.499], [2.472, 7.498, 15.005], [9.622, 10.075, 19.898], [0.977, 8.742, 21.677], [9.721, 5.983, 23.443], [2.728, 9.858, 21.974], [6.963, 9.203, 15.024], [4.603, 1.172, 14.638], [4.963, 1.905, 12.365], [10.006, 9.398, 13.402], [2.65, 10.067, 16.308], [6.316, 10.032, 19.866], [7.927, 2.217, 17.816], [6.932, 2.27, 13.75], [4.363, 5.955, 15.325], [2.019, 10.728, 11.268], [0.808, 4.863, 18.123], [9.888, 7.33, 19.128], [8.879, 5.344, 15.517], [10.106, 6.206, 13.613], [7.475, 0.911, 15.708], [5.737, 2.659, 16.424], [9.246, 1.25, 13.969], [0.94, 1.164, 15.764], [3.498, 9.52, 14.319], [1.422, 10.49, 13.738]]}, "notes_on_the_results": {"known_limit": "Where our DFT code holds a lanthanide's 4f shell in the core, it uses pslibrary's PAW files with an added f projector. That projector was set by agreement with VASP, so a repeat in VASP isn't wholly independent. "}, "run_times": ["melt and quench of 2 cells with the learned potential PET-MAD, 64 runs (164 atoms): 1,934 to 5,823 s each on 4 vCPUs (AMD EPYC, Intel Xeon).", "r²SCAN relaxation in VASP, 128 runs (164 atoms): 898 to 4,539 s each on 16 vCPUs (AMD EPYC, Intel Xeon).", "HSE06 single point in VASP, 4 runs (164 atoms): 1,324 to 2,390 s each on 16 vCPUs (AMD EPYC, Intel Xeon)."]}